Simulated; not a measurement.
{"formula": "In2TeSe2", "space_group": "I4_1md", "property": "point defect", "of": {"defect": "interstitial Te"}, "method": {"name": "r²SCAN+rVV10 supercell at one k-point, searched from several starting structures in PBEsol, corrected for its size, and set against HSE06's band edges", "program": "VASP 6.6.1, with our DFT code for the band edges and the permittivity, and pydefect 0.10.1 for the correction", "known_error": "This sort of defect wasn't checked systematically, but donors' levels deeper than 0.1 eV were 0.4 eV from measured ones on average, and anion vacancies' 0.6 eV; formation energies were 0.5 eV off for Schottky and Frenkel pairs, nearly all in halides, and a like calculation of neutral oxygen vacancies was 0.8 eV off."}, "notes": ["Charges from +4 to −2 were calculated, in a supercell of 50 atoms whose images lie 11.4 Å apart. There, at one mean-value k-point, away from Γ, VASP relaxed 34 defect structures with PBEsol, and then, with r²SCAN+rVV10, the best at each charge that the defect held. A relaxation stops, often at its first step in the second functional, once it is predicted to gain under 4 meV more in the first or 8 meV in the second, and that gain is counted. One that runs out of steps may have up to 50 meV left. The size correction (after Kumagai and Oba) uses a static permittivity of 7.5 to 9.4 by axis.", "The remaining notes are on the crystal's structure and ground state.", "The gap in r²SCAN+rVV10 is typically 20 to 30% too narrow, by our tests.", "With spin–orbit coupling a gap in r²SCAN+rVV10 is usually too narrow, so it needn't be nearer the real one than the gap without."], "caution": "Some of these results are doubtful; see the notes after them.", "structure": {"cell": {"a": 7.698, "c": 11.441}, "sites": [["In", "8b", 0, 0.2301, 0], ["Te", "4a", 0, 0, 0.5944], ["Se", "8b", 0, 0.2458, 0.2265]], "relaxed_in": "r²SCAN+rVV10", "starting_structure": "a calculated one, made by putting other elements into a structure from the Materials Project or the Crystallography Open Database and relaxing it with the learned potential PET-OMat"}, "values": {"host_band_gap_eV": 2.2, "stable_charges": [2, 0, -2], "further_charges_may_be_stable": true, "transition_levels": [{"charges": "+2/0", "above_valence_band_eV": 0.38, "below_conduction_band_eV": 1.83}, {"charges": "0/-2", "above_valence_band_eV": 2.09, "below_conduction_band_eV": 0.11}], "formation_energy_with_fermi_level_at_valence_band_top_eV": {"+3": 0.2, "+2": -0.2, "+1": 0.48, "0": 0.55, "-1": 2.66, "-2": 4.73}, "formation_energy_with_fermi_level_in_mid_gap_eV": 0.55, "growth_for_these_energies": {"favours_the_defect": "most", "chemical_potentials_from_elements_at_0_K_eV": {"Te": -0.01}, "in_equilibrium_with": ["the phases into which the crystal would decompose, in its place", "solid In₂Te₃ from our own calculations", "solid In₂Te₅ from the Materials Project"]}, "opposite_growth": {"chemical_potentials_from_elements_at_0_K_eV": {"Te": -0.28}, "in_equilibrium_with": ["the phases into which the crystal would decompose, in its place", "solid In₂Te₃ from our own calculations", "solid In₇Te₁₀ from the Materials Project"], "adds_to_formation_energy_eV": 0.26}, "capture_of_a_carrier": {"charge_before": 2, "captures": "electron", "zero_phonon_line_eV": 1.52, "relaxation_energy_eV": 0.86, "mean_phonon_energy_meV": 10, "huang_rhys_factor": 88.7, "classical_barrier_to_nonradiative_capture_eV": 0.12, "emission_peak_if_radiative_eV": 0.66, "emission_width_at_300_K_eV": 0.5}}, "ground_state": {"method": "r²SCAN+rVV10", "program": "our DFT code", "energy_above_hull_meV_per_atom": 9, "magnetic_order": "none"}, "notes_on_the_results": {"notes": ["Aligned by the mean electrostatic potential, HSE06's valence-band top lies 0.25 eV below r²SCAN+rVV10's, and its conduction-band bottom 0.20 eV above r²SCAN+rVV10's, whose gap is 1.76 eV with the supercell's settings. These values leave out spin–orbit coupling, which narrows the ground state's gap by 0.16 eV. Unless it is said below, a deep level stays put while those edges move, so its depth changes by that edge's shift.", "The level (+2/0) takes more than one electron at once (negative U), and there the charge +1 lies 0.31 eV higher. The level (0/−2) takes more than one electron at once, but there the charge −1 lies 0.02 eV higher, so near that a negative U isn't shown.", "At a charge of −2, it has 2 In at 2.80 to 2.85 Å, 1 Te at 3.22 Å and 1 Se at 3.39 Å, and one Te atom has moved 1.9 Å away from it. At a charge of 0, it has 2 In at 2.72 to 3.22 Å and 1 Te at 2.84 Å, and one Te atom has moved 1.3 Å away from it. At a charge of +2, it has 3 Te at 2.85 to 3.13 Å and 1 Se at 2.98 Å, and one Te atom has moved 1.3 Å away from it.", "These energies put the crystal 9 meV per atom above its competing phases of other formulas, which is within the functional's error, so it is taken as level with them, which narrows the chemical potentials' range or fixes them. From its element at 0 K, whatever else that would form, it costs 0.01 eV less.", "At a charge of +2 the defect can capture an electron from the conduction-band bottom, which frees 1.52 eV. The atoms then move, by 12.5 amu^½ Å in mass-weighted distance, and give 0.86 eV to phonons, so the emission peaks at 0.66 eV. Of that relaxation, 0.07 eV is the correction for the cell's size, mostly for the ions' polarisation beyond it. The motion and its forces are only those within the cell. By the forces that set off that motion, the phonons' mean energy is 10 meV, and so the Huang–Rhys factor is 89. That makes the band 0.22 eV wide at half its height in the cold, and 0.50 eV at 300 K. The two states' parabolas cross 0.12 eV up, which is the classical barrier to capture without light. Any error in HSE06's gap passes into these energies. This capture is at the level (+2/+1), 0.68 eV above the valence-band top and 1.52 eV below the conduction-band bottom. That isn't among the levels above, since the state at a charge of +1 misses being stable by 0.31 eV where it comes nearest. In that state, with one unpaired electron and 56% of the atoms' spin on one Te, it has 1 Te at 2.76 Å and 1 Se at 3.08 Å, and one Te atom has moved 1.3 Å away from it. Stiff modes rule the phonons' mean energy, so the Huang–Rhys factor is a lower bound. In our tests in GaN, this method's emission peaks were 0.15 to 0.9 eV too low.", "At a charge of +4, +2 and −2 at least one starting structure didn't settle, or rearranged the whole cell, and is left out. That near the conduction-band bottom, and at so high a charge, (0/−2) may not lie in the gap at all, given the error of the correction for the cell's size.", "With the Fermi level at the valence-band top, the formation energy is 0.97 eV at a charge of +4. By these runs that charge is never stable, and in a larger cell the defect may not keep it.", "With the Fermi level less than 0.10 eV above the valence-band top its energy is below zero, so it would form until it had pushed the Fermi level back.", "The size correction reaches 2.2 eV, so the energy at a charge of +3 is less sure. The level (0/−2) lies inside r²SCAN's own conduction band, and would leave the gap if it moved with that edge to HSE06's. Each charge's spin was chosen at a k-point that splits degenerate levels, and in PBEsol unless another came close there, so a higher one may be the true one. Only its likeliest places were calculated, so a lower one may have been missed. Only the nearest neighbours are listed, so longer bonds may be left out."]}, "run_times": {"this_property": ["Our DFT code, r²SCAN single point, 2 runs (10 atoms): 5 s (3×3×3 k-mesh) and 22 s (5×5×5 k-mesh) on 4 vCPUs.", "Our DFT code, r²SCAN single point with band energies (10 atoms, 3×3×3 k-mesh, bands at 42 k-points): 10 s on 16 vCPUs (Intel Xeon).", "Our DFT code, r²SCAN single point with band energies, 2 runs (10 atoms): 6 s (3×3×3 k-mesh, bands at 3 k-points) and 13 s (75 k-points, bands at 4 k-points) on 4 vCPUs.", "Our DFT code, HSE06 single point with band energies (10 atoms, 3×3×3 k-mesh, bands at 1 k-point): 40 s on 16 vCPUs (Intel Xeon).", "Our DFT code, r²SCAN DFPT Γ-point phonons, permittivity and Born charges with their ground state (10 atoms, 75 k-points, further k-points of its own for the field's response): 46 s on 16 vCPUs (AMD EPYC).", "pydefect, finite-size charge corrections, 34 runs: 2 to 4 s each on 4 vCPUs, summing to 84 s.", "Its runs, timed or not, include those on the perfect crystal, and any on an element, but not those behind its hull of competing phases."]}}